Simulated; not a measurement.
{"formula": "Fe3Cr2Sb(PO4)6", "space_group": "P1", "property": "orbital make-up of the electronic states", "method": {"name": "r²SCAN+U (U = 2.5 eV on Fe and 1 eV on Cr), with Löwdin's projections of the states", "program": "our DFT code", "known_error": "In our tests on eleven compounds of Cr to Ni, VASP's U, which acts on other orbitals than our DFT code's, gave the d states 1 to 9 points more of the valence edge, in one made the lowest empty state another band's, and moved the d states' centre up by up to 0.4 eV and the anion's p down by up to 0.6 in the five where those were compared, while another choice of orbitals often changes a share by 10 to 60% of itself."}, "notes": ["Our DFT code projects the states on free atoms' orbitals, made orthogonal by Löwdin's method, and our own script averages over energy, so counts and shares are approximate.", "A shell's centre is the mean energy of the middle 80% of its filled states, over all its element's atoms, and its marks are the means around their 10% and 90% points. Its count includes its share of the bonds, so a formally empty shell has one too.", "Energies are from the valence-band top, and states are counted down to −12 eV, or −17 for Sb 5s. A shell may have gaps between its marks, so its centre is a mean and needn't be a level. Weight in a distant band can pull a mark far out, and the centre too.", "The U lowers the filled states of the shell that it acts on and raises the empty ones, so these figures depend on its size.", "The shares of the highest filled and the lowest empty state are means over any states that are degenerate with them. Those within 0.3 eV can differ, since a flatter band nearby can outweigh that state.", "The rest of the states lies in shells that aren't named, such as most elements' outer s, or in no orbital, as between the atoms. Most metals' empty p shells aren't projected on, so their neighbours' counts and shares take in part of that weight.", "These states are calculated without spin–orbit coupling, which would split Sb 5p.", "The remaining notes are on the crystal's structure and ground state.", "In our tests on oxides, the gap in r²SCAN with a U missed measured ones by 0.5 eV on average, and was about as often too wide as too narrow.", "r²SCAN+U can choose the wrong magnetic order, or give one to a crystal that really has none.", "With a U, an order of the d orbitals can distort a crystal far more than it really does."], "caution": "Some of these results are doubtful; see the notes after them.", "values": {"filled_shells": {"Fe 3d": {"electrons_per_atom": 5.6, "centre_eV": -7.9, "lower_mark_eV": -9.9, "upper_mark_eV": -4.0}, "Cr 3d": {"electrons_per_atom": 4.3, "centre_eV": -2.02, "lower_mark_eV": -5.9, "upper_mark_eV": -0.3}, "Sb 5s": {"electrons_per_atom": 0.7, "centre_eV": -12.75, "lower_mark_eV": -13.7, "upper_mark_eV": -6.7}, "Sb 5p": {"electrons_per_atom": 1.1, "centre_eV": -9.53, "lower_mark_eV": -11.7, "upper_mark_eV": -5.6}, "P 3p": {"electrons_per_atom": 1.0, "centre_eV": -7.57, "lower_mark_eV": -9.7, "upper_mark_eV": -4.7}, "O 2p": {"electrons_per_atom": 5.0, "centre_eV": -5.39, "lower_mark_eV": -9.3, "upper_mark_eV": -3.0}}, "shares_within_0.3_eV_of_the_valence_band_top_percent": {"Cr 3d": 73, "O 2p": 13, "Fe 3d": 5, "P 3p": 1, "the rest": 7}, "shares_within_0.3_eV_of_the_conduction_band_bottom_percent": {"Fe 3d": 89, "O 2p": 8, "Cr 3d": 1, "P 3p": 1, "the rest": 2}, "shares_of_the_highest_filled_state_percent": {"Cr 3d": 74, "O 2p": 17, "Fe 3d": 2, "P 3p": 1, "the rest": 7}, "shares_of_the_lowest_empty_state_percent": {"Fe 3d": 89, "O 2p": 7, "P 3p": 1, "Cr 3d": 1, "the rest": 2}, "other_spins_edge_below_the_valence_band_top_eV": 0.43, "other_spins_edge_above_the_conduction_band_bottom_eV": 0.16, "top_and_bottom_have_opposite_spins": false}, "structure": {"cell": {"a": 8.466, "b": 8.482, "c": 8.594, "alpha": 91.69, "beta": 118.26, "gamma": 119.34}, "sites": [["Fe", "1a", 0, 0, 0], ["Fe", "1a", 0.0039, 0.4998, 0.5036], ["Fe", "1a", 0.585, 0.2127, 0.7972], ["Cr", "1a", 0.2854, 0.8624, 0.1448], ["Cr", "1a", 0.2937, 0.3571, 0.649], ["Sb", "1a", 0.5815, 0.7134, 0.2933], ["P", "1a", 0.0885, 0.3968, 0.8988], ["P", "1a", 0.0885, 0.9092, 0.6869], ["P", "1a", 0.5017, 0.3098, 0.4028], ["P", "1a", 0.5043, 0.8045, 0.616], ["P", "1a", 0.7826, 0.1067, 0.1861], ["P", "1a", 0.806, 0.6055, 0.1088], ["O", "1a", 0.1061, 0.7498, 0.6369], ["O", "1a", 0.107, 0.9185, 0.8724], ["O", "1a", 0.1185, 0.2468, 0.9691], ["O", "1a", 0.1284, 0.4163, 0.7414], ["O", "1a", 0.2628, 0.1075, 0.704], ["O", "1a", 0.2721, 0.6, 0.0686], ["O", "1a", 0.3216, 0.6059, 0.5902], ["O", "1a", 0.3267, 0.1188, 0.236], ["O", "1a", 0.4616, 0.3024, 0.5598], ["O", "1a", 0.4723, 0.7872, 0.4176], ["O", "1a", 0.4776, 0.4704, 0.3349], ["O", "1a", 0.483, 0.9663, 0.6505], ["O", "1a", 0.6009, 0.9387, 0.2105], ["O", "1a", 0.6287, 0.4475, 0.9179], ["O", "1a", 0.6505, 0.1552, 0.0307], ["O", "1a", 0.6784, 0.6722, 0.1436], ["O", "1a", 0.7193, 0.84, 0.763], ["O", "1a", 0.7237, 0.3559, 0.4707], ["O", "1a", 0.8689, 0.8743, 0.5258], ["O", "1a", 0.8763, 0.367, 0.8453], ["O", "1a", 0.8914, 0.0333, 0.1409], ["O", "1a", 0.9153, 0.5463, 0.2662], ["O", "1a", 0.9546, 0.2638, 0.3782], ["O", "1a", 0.985, 0.7729, 0.0955]], "relaxed_in": "r²SCAN+U (U = 2.5 eV on Fe and 1 eV on Cr)", "starting_structure": "a calculated one from the Materials Project"}, "ground_state": {"method": "r²SCAN+U", "program": "our DFT code", "energy_above_hull_meV_per_atom": 91, "magnetic_order": "ferrimagnetic"}, "notes_on_the_results": {"notes": ["What a shell has below the lowest energy that is counted, as in the 2s bands of N, O and F, is left out, so its count can be short. That limit may run through a band here, so the marks and centres of Sb 5p may depend on it.", "The remaining notes are on the crystal's structure and ground state.", "The crystal's relaxation began in space group R3 with 36 atoms in the primitive cell, and didn't keep that symmetry.", "The electrons with a U may settle in several states, and this is the lowest that a search found in this cell."]}, "run_times": {"this_property": ["Our DFT code, r²SCAN+U single point with density of states (36 atoms, 100 k-points, 576-point k-mesh for the density of states, spin-polarised): 12 min on 16 vCPUs (AMD EPYC)."]}}